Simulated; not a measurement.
{"formula": "NiTa2O6", "space_group": "P4_2/mnm", "property": "the paramagnet's gap, local moments and mass enhancement, from its d electrons' repulsion", "method": {"name": "DFT+DMFT, starting from the crystal as relaxed in r²SCAN+U (U = 2.4 eV on Ni)", "program": "w2dynamics 1.1.5; Quantum ESPRESSO 7.5; TRIQS 4.0.2", "settings": {"double_counting": "following", "bands": "pbesol", "kelvin": 600, "anion_u": true}, "run_in": "PBEsol+DMFT at 600 K", "by_quantity": ["band gap: PBEsol+DMFT at 600 K, paramagnetic"], "in_general": "Dynamical mean-field theory solves open d shells' density–density repulsion by quantum Monte Carlo, without magnetic order, spin–orbit coupling or correlations between atoms. It starts from DFT, with a fixed U lowering anions' p levels. U is from linear response (±0.5 eV), and J 70% of the atom's. Gaps are mostly within 1 eV of measurement (Fe₂O₃'s is nearly doubled), γ within about threefold. Some Mott insulators stay metallic. This calculation starts from PBEsol's bands. In our tests its gaps on r²SCAN's and PBEsol's bands differed by up to about 0.8 eV, either way. On r²SCAN's its γ was lower in 9 of 10 metals, typically by 15%, and so further below measurement in 8. On r²SCAN's bands over a third of the high-spin oxides of Mn, Fe and Co didn't settle, and so got no values. On PBEsol's, the fluoride MnF₂'s gap is 2 to 4 eV too narrow. Quantum ESPRESSO gives the bands and U. TRIQS gives the orbitals and lattice sums, and w2dynamics the Monte Carlo, which TRIQS repeats. Our own scripts run the loop, fit the self-energy, and derive gaps, masses and γ.", "caveats": ["A broad band may give none, though it holds many states. The gap is found from a self-energy that is continued from imaginary frequencies, so gaps that differ by under about 0.4 eV may differ only by noise.", "Hund's coupling, the double counting and the use of a U on anions were chosen here to suit measured gaps, masses and heat capacities, perhaps including this crystal's."]}, "structure": {"cell": {"a": 4.73, "c": 9.114}, "sites": [["Ni", "2a", 0, 0, 0], ["Ta", "4e", 0, 0, 0.3314], ["O", "4f", 0.31, 0.31, 0], ["O", "8j", 0.2971, 0.2971, 0.3255]], "relaxed_in": "r²SCAN+U (U = 2.4 eV on Ni)", "starting_structure": "a measured one from the Crystallography Open Database"}, "values": {"paramagnet's_state_by_DMFT_(insulator_semimetal_bad_metal_damped_metal_or_Fermi_liquid)": "insulator", "paramagnet's_gap_by_DMFT_in_eV": 3.5, "magnetic_ions'_share_of_the_states_at_the_poorer_edge_of_the_gap_by_DMFT_taken_as_0_if_there_is_no_gap_or_a_wide_band_sets_it_in_%": 2, "mass_enhancement_by_DMFT": null, "electronic_heat_capacity_coefficient_γ_by_DMFT_per_formula_unit_in_mJ/(mol_K²)": null, "paramagnet's_largest_lasting_local_moment_along_one_axis_by_DMFT_in_μB": 1.9, "largest_instantaneous_local_moment_along_one_axis_by_DMFT_in_μB": 1.91}, "notes_on_the_results": {"notes": ["DFT+DMFT of the paramagnet at 600 K, by w2dynamics and TRIQS on Quantum ESPRESSO's PBEsol bands without spin. The p levels are lowered by a fixed U, from linear response in other compounds: 8 eV on O. The d shells have U from linear response and J at 70% of the free atom's: 9.1 and 0.93 eV for Ni. The 5d shells of Ta were left as bands.", "The paramagnet is an insulator, with a gap of 3.5 eV, where the bands have none. In their nearest 0.5 eV, the main bodies of states are 67% Ni d on the filled side and 2% Ni d on the empty one.", "Ni's d shell holds 8.09 electrons with its share of the bonds (8.29 in the bands), and that number fluctuates by ±0.36. Electrons in each orbital, lowest level first (x lies along a, and z at right angles to a and b): t₂g 1.99; t₂g 2.00; t₂g (dx²−y²) 1.99; eg 1.05; eg 1.06.", "Ni's moment is 1.91 μB at any instant, as a root mean square along one axis, and 1.87 μB of that lasts rather than being screened. Its d states peak at about −2.4 and +4.6 eV from the middle of the gap. Peaks that lie over 1 eV away are rough, and may merge. A broad band may give none, though it holds many states. The gap is found from a self-energy that is continued from imaginary frequencies, so gaps that differ by under about 0.4 eV may differ only by noise."]}, "run_times": {"this_calculation": ["Quantum ESPRESSO, DFPT@PBEsol linear-response Hubbard U with its ground state (18 atoms, 1 perturbed atom, coarse k- and q-meshes): 11 min on 16 vCPUs (AMD EPYC)."]}}